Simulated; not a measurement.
{"formula": "Ag3SbS3", "space_group": "P2_1/c", "property": "Seebeck coefficient against doping and temperature", "of": {"carriers": "holes"}, "method": {"name": "Boltzmann equation at a constant relaxation time, on HSE06's bands with spin–orbit coupling, as our own script fitted them to its levels and r²SCAN's", "program": "The DFT code and BoltzTraP2 26.3.1", "known_error": "In our only tests with gaps over 1 eV in r²SCAN, on three oxides and TiCoSb, whose gaps reach 2.2 eV, it fell short of all 14 measured coefficients, typically by a third. Our checks add no k-points between the lines that a note describes, so a value can occasionally be off by several times what they show, above all where many bands cross near an edge, as in a supercell."}, "notes": ["Each mass is that of one parabolic band with as many holes and the same conductivity or Seebeck coefficient.", "The values without an axis are for grains of all orientations side by side. In so low a symmetry the axes are the conductivity's principal ones, which are found anew at each doping and temperature.", "While one sign of carrier conducts, the coefficient depends on how the relaxation time changes with energy, and not on its length. The second set of values has scattering in proportion to the density of states, which in doped crystals missed measurements by more, nearly always falling short, and sometimes had the wrong sign.", "The highest power factor is sought among the dopings of 10¹⁷ to 10²¹ per cm³ that give the coefficient the carriers' own sign, and leave the Fermi level within 0.5 eV of the gap.", "Doping only moves the Fermi level in the static crystal's bands, which is crude at 10²¹ per cm³. Phonon drag and polarons are left out, and whether the crystal can be so doped or so heated isn't calculated.", "The remaining notes are on the crystal's structure and ground state.", "r²SCAN puts Cu's and Ag's filled d levels too high, so such a compound's gap is typically 0.6 to 1.1 eV too narrow, and can close."], "values": {"net_doping_per_cm3": [1e+18, 1e+19, 1e+20, 1e+21], "seebeck_coefficient_microvolt_per_K": {"300 K": [591, 395, 215, 74], "600 K": [698, 500, 304, 124], "900 K": [746, 548, 351, 160]}, "seebeck_coefficient_with_scattering_by_density_of_states_microvolt_per_K": {"300 K": [491, 295, 116, 20], "600 K": [610, 412, 220, 62], "900 K": [677, 479, 283, 105]}, "seebeck_coefficient_by_axis_microvolt_per_K": {"best conducting": {"300 K": [578, 382, 200, 69], "600 K": [697, 499, 304, 122], "900 K": [744, 546, 349, 158]}, "second": {"300 K": [595, 399, 218, 63], "600 K": [681, 483, 288, 108], "900 K": [728, 530, 332, 140]}, "third": {"300 K": [612, 416, 240, 100], "600 K": [728, 530, 334, 149], "900 K": [775, 576, 379, 186]}}, "conductivity_over_relaxation_time_1e18_per_ohm_m_s": {"300 K": [0.027, 0.27, 2.5, 17], "600 K": [0.018, 0.17, 1.7, 13], "900 K": [0.013, 0.13, 1.2, 10]}, "conductivity_over_relaxation_time_by_axis_1e18_per_ohm_m_s": {"best conducting": {"300 K": [0.035, 0.35, 3.1, 21], "600 K": [0.021, 0.21, 2.1, 16], "900 K": [0.015, 0.15, 1.5, 12]}, "second": {"300 K": [0.033, 0.33, 3.1, 18], "600 K": [0.02, 0.2, 1.9, 13], "900 K": [0.013, 0.13, 1.3, 9.9]}, "third": {"300 K": [0.014, 0.14, 1.4, 12], "600 K": [0.011, 0.11, 1.1, 10], "900 K": [0.0094, 0.094, 0.93, 8.4]}}, "fermi_level_below_the_valence_band_top_eV": {"300 K": [-0.11, -0.05, 0.02, 0.12], "600 K": [-0.29, -0.17, -0.05, 0.09], "900 K": [-0.51, -0.33, -0.15, 0.05]}, "conductivity_mass_in_electron_masses": {"300 K": [1.0, 1.0, 1.1, 1.7], "600 K": [1.6, 1.6, 1.7, 2.2], "900 K": [2.2, 2.2, 2.3, 2.8]}, "seebeck_mass_in_electron_masses": {"300 K": [2.1, 2.1, 2.3, 2.6], "600 K": [2.4, 2.4, 2.5, 2.4], "900 K": [2.4, 2.4, 2.4, 2.2]}, "highest_power_factor_over_relaxation_time_1e10_W_per_m_K2_s": {"300 K": 14, "600 K": 23, "900 K": 27}, "doping_at_that_power_factor_per_cm3": {"300 K": 3e+20, "600 K": 5e+20, "900 K": 7e+20}, "seebeck_coefficient_at_that_power_factor_microvolt_per_K": {"300 K": 145, "600 K": 179, "900 K": 188}, "gap_of_these_bands_eV": 2.28}, "structure": {"cell": {"a": 6.91, "b": 16.024, "c": 6.275, "beta": 116.4}, "sites": [["Ag", "4e", 0.0161, 0.2428, 0.3038], ["Ag", "4e", 0.0959, 0.5999, 0.5344], ["Ag", "4e", 0.424, 0.1888, 0.202], ["Sb", "4e", 0.3018, 0.0527, 0.6727], ["S", "4e", 0.0367, 0.6359, 0.9487], ["S", "4e", 0.2752, 0.0556, 0.2651], ["S", "4e", 0.4517, 0.6689, 0.6355]], "relaxed_in": "r²SCAN", "starting_structure": "a measured one from the Crystallography Open Database"}, "ground_state": {"method": "r²SCAN", "program": "dft", "energy_above_hull_meV_per_atom": 0, "magnetic_order": "none"}, "notes_on_the_results": {"notes": ["The bands are r²SCAN's, corrected by a fit to HSE06's own levels at 35 k-points. Near the edges the fit misses a point that is left out of it by about 5 meV, on average.", "The bands have a gap of 2.28 eV, against a gap of 1.72 eV in r²SCAN with spin–orbit coupling.", "The sums count the calculated bands' states within 1.2 eV of the band edges, with BoltzTraP2's limit on the Fermi function's argument (fd._FD_XMAX) set to 60. For the second set, our script finds the mean squared velocity at each energy in bins of 0.005 meV, on up to eight randomly shifted k-meshes.", "BoltzTraP2 interpolated the bands from 1,458 k-points that symmetry leaves distinct, and misses further points near the edges by about 2 meV. The crystal's lattice planes lie up to 16.0 Å apart, so each k-point near a band edge was put on a line of 16 across the zone, at right angles to those planes. As a check, the sums were repeated with lines of half as many, and with a Fourier series that is smoother from one line to the next, each time with other random shifts. That changes the given tables of Seebeck coefficients and conductivities by 2% or less, with a coefficient's size taken as at least 86 μV/K and at most 500."]}, "run_times": {"this_property": ["r²SCAN+SOC single point with band energies, 15 runs (28 atoms, 16 k-points): from 25 s (bands at 4 k-points) to 2.7 min (bands at 36 k-points) on 16 vCPUs (Intel Xeon), summing to 30 min.", "Gaussian-process model of a hybrid's correction to the bands, 3 runs: 3 s each on 4 vCPUs (AMD EPYC), summing to 9 s.", "HSE06+SOC single point with band energies, 5 runs (28 atoms, 9 k-points, bands at 6 k-points, light settings): 14 to 27 min each on 8 vCPUs (Intel Xeon), summing to 92 min.", "r²SCAN+SOC single point with band energies, 24 runs (28 atoms, 16 k-points): from 85 s to 6.4 min (both of those: bands at 43 k-points) on 16 vCPUs (Intel Xeon), summing to 60 min.", "BoltzTraP2, band interpolation and Boltzmann transport, 3 runs (28 atoms, 22 bands): from 28 s (749 irreducible k-points) to 92 s (1,458 irreducible k-points) on 4 vCPUs (AMD EPYC), summing to 3.3 min.", "Together these used 37 vCPU-hours."]}}